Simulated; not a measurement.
{"material": "amorphous Ge₃₉Sb₂₃Te₂₈Se₁₀", "family": "selector and phase-change alloys", "design": {"base": "Ge", "second": "Sb", "second_percent": 23, "third": "Se", "third_percent": 10, "fourth": "Te", "fourth_percent": 28}, "nominal_atomic_percent": {"Ge": 39.0, "Sb": 23.0, "Se": 10.0, "Te": 28.0}, "method": "One cell of this glass, which learned potentials quenched from the melt and DFT then relaxed. One cell's values scatter about the glass's. The melts were cooled under a load, which was chosen to bring six trial glasses near their measured densities. So fast a quench leaves more disorder than a real glass has, and the composition may really crystallise or unmix. VASP then calculated the cells in r²SCAN+rVV10 at one k-point, without spin. A cell counts as relaxed if no force is over 0.15 eV/Å. A learned potential proposes how the ions follow a strain or a field, and directions in which it slides are pinned. That can leave one cell's modulus a fifth too high. The moduli are Voigt's averages, an upper bound. Neighbours are counted within 0.4 Å of the sum of their covalent radii but not across four-membered rings, and their means are over the atoms. The mean bond length averages each kind of bond's median. The formation energy is from the elements' crystals and molecules, whose runs had their own cutoff and k-meshes, with no correction. The electrons' responses are plain r²SCAN's. The spectrum is of independent electrons on a finer mesh, with the empty bands raised by HSE06's shift. Tauc's line is fitted where α is 100,000 to 400,000 per cm. The index is at 1550 nm, from that spectrum alone. The index leaves out the defects' absorption, below the Tauc gap or under 0.25 eV in r²SCAN. A nearly gapless cell's index can be a fifth from the others'.", "check_against_measurements": {"summary": "Against measurements on chalcogenide films and glasses, this method's mean error, and its root-mean-square error in a change, were: density 3% low and 4% (32 cases, and 1 with no value); Young's modulus 14% low and 20% (32 cases); index 7% high and 11% (18 cases); dielectric constant κ 4% high and 24% (8 cases, and 2 with no value); Tauc gap 22% low and 29% (27 cases). Over amorphous materials of all sorts, they were 1% high and 2% for 50 bond lengths, and 1% high and 13% for 53 coordination numbers. Between like materials the Tauc gap did no better than predicting no change. There were too few cases to judge dielectric constant κ. No formation energy or thermal conductivity was compared.", "properties": {"density": {"bar": "met", "least_change_taken_as_resolved": "10%"}, "Young's modulus": {"bar": "missed, with an error in a change of 20%, against a bar of 13% and 44% for predicting no change", "least_change_taken_as_resolved": "22%"}, "refractive index": {"bar": "missed, with an error in a change of 11%, against a bar of 3.5% and 22% for predicting no change", "least_change_taken_as_resolved": "13%"}, "mean bond length": {"bar": "missed, with an error in a change of 2.7% among films, against a bar of 2% and 22% for predicting no change", "least_change_taken_as_resolved": "4%"}, "mean coordination number": {"bar": "missed, with an error in a change of 13% (15% among films), against a bar of 10% and 69% for predicting no change", "least_change_taken_as_resolved": "17%"}}, "failed": {"Tauc gap, between like materials": "an error in a change of 29%, against a bar of 9% and 24% for predicting no change"}}, "atoms_in_the_cell": {"Ge": 40, "Sb": 24, "Se": 10, "Te": 29}, "density_g_per_cm3": 5.463, "youngs_modulus_gpa": 29.615, "mean_coordination": 3.107, "mean_bond_length_angstrom": 2.691, "formation_energy_ev_per_atom": 0.063, "bulk_modulus_gpa": 21.86, "shear_modulus_gpa": 11.621, "failures": [], "structure_from_the_learned_potential": {"cubic_cell_side_angstrom": 14.543, "positions_angstrom": {"Ge": [[6.4, 5.179, 12.264], [5.804, 12.563, 12.164], [6.766, 4.779, 0.279], [8.245, 8.826, 4.954], [8.188, 5.014, 8.523], [8.863, 9.13, 7.29], [0.422, 1.636, 5.394], [5.058, 10.156, 12.103], [13.788, 8.797, 7.376], [11.866, 0.499, 7.413], [3.113, 6.796, 6.805], [3.124, 0.253, 3.818], [2.217, 7.717, 4.699], [2.021, 4.563, 10.097], [9.021, 2.644, 9.028], [5.578, 3.634, 3.498], [11.787, 7.428, 2.524], [12.871, 8.074, 13.134], [2.695, 4.412, 6.259], [10.154, 4.598, 1.747], [5.353, 1.128, 6.729], [7.076, 14.479, 2.893], [10.548, 12.283, 5.118], [3.02, 10.85, 8.697], [13.244, 1.671, 10.937], [1.41, 11.993, 5.267], [10.161, 7.304, 4.424], [2.382, 6.026, 2.902], [10.439, 11.556, 9.079], [0.696, 8.892, 13.413], [7.366, 6.447, 10.367], [14.183, 10.821, 10.37], [13.044, 2.264, 0.352], [3.128, 3.924, 3.902], [8.093, 1.266, 12.533], [2.045, 6.71, 13.781], [11.705, 1.851, 12.826], [9.698, 6.948, 8.163], [12.669, 9.629, 1.696], [5.392, 1.234, 4.21]], "Sb": [[6.971, 6.718, 2.304], [4.013, 13.979, 13.602], [7.174, 10.297, 9.008], [12.12, 3.151, 2.747], [0.784, 0.768, 12.307], [4.487, 3.401, 7.928], [6.631, 4.521, 6.353], [13.826, 14.4, 9.075], [3.955, 2.174, 12.487], [1.425, 2.132, 2.946], [3.43, 8.768, 10.408], [4.14, 9.236, 3.679], [5.968, 7.401, 4.962], [9.007, 10.089, 11.201], [0.986, 3.017, 14.163], [9.869, 7.369, 10.807], [5.669, 7.836, 8.783], [12.69, 4.14, 9.976], [6.512, 10.167, 1.011], [13.501, 5.602, 3.497], [5.816, 13.322, 8.029], [8.871, 10.89, 3.403], [6.473, 0.388, 0.245], [11.083, 13.071, 1.259]], "Se": [[10.525, 6.653, 0.647], [0.63, 11.17, 8.207], [10.993, 10.317, 6.997], [8.666, 3.256, 0.453], [12.392, 11.445, 3.274], [11.677, 10.074, 14.129], [12.431, 12.541, 10.348], [8.942, 5.277, 3.804], [3.784, 12.978, 9.618], [0.558, 5.697, 1.378]], "Te": [[7.945, 1.959, 6.505], [2.334, 0.097, 6.394], [4.9, 2.994, 0.896], [1.278, 11.27, 12.298], [6.26, 2.868, 11.013], [7.462, 13.856, 10.583], [9.6, 13.729, 7.689], [9.689, 0.212, 3.25], [1.107, 7.144, 8.464], [7.748, 12.292, 14.122], [11.732, 6.595, 6.482], [6.305, 12.074, 3.547], [10.487, 3.948, 11.828], [0.253, 3.716, 6.987], [2.419, 12.533, 2.778], [2.375, 1.756, 10.134], [11.263, 3.05, 7.54], [10.371, 14.224, 13.126], [0.233, 5.033, 12.188], [3.869, 5.886, 11.862], [13.618, 14.366, 1.079], [4.107, 7.215, 1.296], [6.995, 8.612, 13.027], [0.721, 9.625, 1.366], [12.841, 8.621, 10.519], [0.102, 9.199, 4.824], [12.897, 0.041, 5.074], [3.9, 10.647, 14.417], [3.911, 11.105, 6.204]]}}, "structure_relaxed_by_dft": {"cubic_cell_side_angstrom": 14.637, "positions_angstrom": {"Ge": [[6.678, 5.164, 12.236], [5.92, 12.491, 12.341], [6.815, 4.798, 0.25], [8.372, 8.943, 4.925], [8.342, 5.111, 8.479], [8.993, 9.286, 7.264], [0.218, 1.557, 5.857], [5.133, 10.08, 12.285], [14.012, 9.046, 7.471], [11.891, 0.486, 7.371], [3.292, 7.006, 6.824], [2.994, 0.252, 4.014], [2.235, 7.788, 4.709], [2.25, 4.677, 10.187], [9.262, 2.761, 9.038], [5.499, 3.557, 3.584], [11.851, 7.539, 2.451], [12.921, 8.104, 13.148], [2.86, 4.557, 6.411], [10.184, 4.615, 1.764], [5.363, 1.056, 6.867], [6.914, 14.398, 3.143], [10.37, 12.621, 5.22], [2.89, 10.892, 8.842], [13.311, 1.757, 11.0], [1.457, 12.016, 5.387], [10.24, 7.356, 4.37], [2.351, 6.023, 2.943], [10.443, 11.731, 9.119], [0.685, 8.869, 13.428], [7.394, 6.551, 10.275], [14.222, 10.922, 10.554], [13.061, 2.395, 0.264], [3.071, 3.936, 4.047], [7.771, 0.888, 12.637], [2.062, 6.701, 13.861], [11.677, 2.087, 12.802], [9.784, 7.079, 8.089], [12.754, 9.73, 1.528], [5.29, 1.185, 4.374]], "Sb": [[6.937, 6.782, 2.29], [4.162, 14.03, 13.731], [7.252, 10.366, 9.01], [12.213, 3.224, 2.716], [0.755, 0.792, 12.323], [4.612, 3.409, 8.024], [6.73, 4.541, 6.412], [13.762, 14.542, 9.16], [4.34, 2.114, 12.518], [1.231, 2.154, 3.345], [3.43, 8.745, 10.481], [4.204, 9.229, 3.517], [6.07, 7.561, 4.959], [9.085, 10.219, 11.293], [0.995, 3.003, 14.23], [9.91, 7.536, 10.732], [5.647, 7.962, 8.742], [12.911, 4.203, 9.849], [6.852, 10.0, 1.101], [13.55, 5.687, 3.467], [5.718, 13.185, 8.03], [8.904, 10.86, 3.168], [6.49, 0.399, 0.52], [10.994, 13.222, 1.276]], "Se": [[10.621, 6.628, 0.599], [0.516, 11.353, 8.315], [11.147, 10.445, 7.152], [8.745, 3.266, 0.455], [12.358, 11.564, 3.028], [11.723, 10.148, 14.075], [12.412, 12.68, 10.452], [8.992, 5.306, 3.795], [3.815, 12.935, 9.781], [0.54, 5.706, 1.36]], "Te": [[8.002, 1.978, 6.516], [2.342, 0.027, 6.601], [4.845, 3.042, 0.986], [1.496, 11.247, 12.392], [6.616, 2.883, 10.884], [7.39, 13.771, 10.542], [9.536, 13.88, 7.677], [9.564, 0.194, 3.434], [1.285, 7.388, 8.507], [7.807, 12.43, 14.297], [11.848, 6.737, 6.415], [6.392, 11.951, 3.878], [10.628, 4.196, 11.625], [0.481, 3.862, 7.209], [2.352, 12.646, 2.888], [2.519, 1.848, 10.33], [11.465, 3.112, 7.401], [10.288, 14.563, 13.021], [0.331, 5.004, 12.26], [4.097, 5.913, 11.992], [13.498, 14.512, 0.94], [4.119, 7.241, 1.319], [7.277, 8.635, 13.179], [0.71, 9.63, 1.286], [12.869, 8.648, 10.524], [0.115, 9.316, 4.864], [12.812, 14.008, 5.22], [3.924, 10.765, 14.495], [3.903, 11.012, 6.39]]}}, "run_times": ["melt and quench on a learned NEP in LAMMPS, and an anneal on PET-MAD-S 1.6, 6 runs (97 to 103 atoms): 966 to 1,457 s each on 4 vCPUs (AMD EPYC).", "r²SCAN+rVV10 relaxation in VASP, 6 runs (97 to 103 atoms): 624 to 1,998 s each on 16 vCPUs (AMD EPYC).", "r²SCAN response to a field in VASP, 3 runs (97 to 103 atoms): 1,772 to 3,553 s each on 16 vCPUs (AMD EPYC, Intel Xeon).", "r²SCAN+rVV10 force constants in VASP, 3 runs (97 to 103 atoms): 546 to 667 s each on 16 vCPUs (AMD EPYC).", "r²SCAN+rVV10 elastic constants in VASP, 6 runs (97 to 103 atoms): 851 to 1,998 s each on 16 vCPUs (AMD EPYC, Intel Xeon).", "HSE06 levels in VASP, 4 runs (97 to 103 atoms): 135 to 308 s each on 16 vCPUs (AMD EPYC, Intel Xeon).", "r²SCAN optical spectrum in VASP, 4 runs (97 to 103 atoms): 403 to 2,304 s each on 16 vCPUs (AMD EPYC).", "r²SCAN response to a field in VASP, with no result: 71 s on 16 vCPUs (Intel Xeon)."]}